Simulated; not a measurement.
{"formula": "LiTaO3", "space_group": "R3c", "property": "a dopant's or impurity's charge states, levels and formation energy", "of": {"defect": "F on O's site"}, "series": ["Guests on O's site in LiTaO3 (R3c)", "F on O's site in different crystals"], "results": {"r²SCAN": {"method": {"name": "r²SCAN supercell at one k-point, searched from several starting structures in PBEsol, corrected for its size, and set against HSE06's band edges, with the energies of the states that are stable or nearly so from a larger supercell of 190 atoms", "program": "VASP 6.6.1 for the supercells and the alignment of the band edges, and our DFT code for the host's permittivities, gap in HSE06 and competing phases, with our own scripts for the search, the relaxations and the size correction", "known_error": "As it's run here, 16 levels of single donors were 0.12 eV from measured ones on average, or 39% of their mean depth. It gave no value for 4 more, which may be the harder ones. The tests of the method as it's run here weren't blind: the calculation, and our rules for which values count, were refined after results on those cases had been seen, though nothing was fitted to them. With earlier builds and no larger supercell, a blind test missed our pass mark on 20 donors, whose depths were 0.15 eV from measured ones on average (75% of the mean depth). Formation energies were checked only for 8 interstitial 3d metals in Si, and were 0.43 eV (16%) from measured ones on average, and mostly too low.", "formation_energies": "They are VASP's, all lowered by 0.08 eV, which is our DFT code's difference from it on single points at a charge of +1, each with its own elements. That is because VASP's PAW files here are lighter."}, "values": {"host_band_gap_in_HSE06_eV": 5.44, "stable_charges": [1, 0], "further_charges_may_be_stable": true, "transition_levels": [{"charges": "+1/0", "rests_on": "the carrier's orbital in the distorted cell without it, which avoids self-interaction", "above_valence_band_eV": 4.92, "below_conduction_band_eV": 0.52, "kind": "electron localised at the defect"}], "formation_energy_with_fermi_level_at_valence_band_top_eV": {"+1": -3.82, "0": 1.1}, "formation_energy_with_fermi_level_in_mid_gap_eV": -1.1, "growth_for_these_energies": {"favours_the_defect": "most", "chemical_potentials_from_elements_at_0_K_eV": {"F": -4.59, "O": -4.2}, "in_equilibrium_with": ["solid LiTa₄O₈ (structure by analogy)", "solid LiTa₃O₈ from the Materials Project", "solid LiF from the Materials Project"]}, "unpaired_electrons": {"+1": 0, "0": 1}, "capture_of_a_carrier": {"charge_before": 0, "captures": "hole", "zero_phonon_line_eV": 4.92, "relaxation_energy_eV": 0.77, "mean_phonon_energy_meV": 90, "huang_rhys_factor": 8.5, "classical_barrier_to_nonradiative_capture_eV": 5.58, "emission_peak_if_radiative_eV": 4.15, "emission_width_at_300_K_eV": 0.64}}, "bader_charges": {"method": "Bader's partition of r²SCAN's density in our DFT code, on VASP's structures and spins, in units of e. They are usually much smaller than formal charges.", "by_the_cell's_charge": {"+1": {"guest": -0.82, "atom_that_it_replaces": -1.32, "nearest_neighbours": [{"element": "Li", "count": 2, "mean_charge": 0.91, "in_the_perfect_crystal": 0.91}, {"element": "Ta", "count": 2, "mean_charge": 3.04, "in_the_perfect_crystal": 3.05}]}}}, "second_code": {"method": "Our DFT code repeated the stable states in r²SCAN as single points on VASP's structures and spins, with its own PAW files and its own energies of the elements. It then searched each for a lower electronic state, with the spin free and the atoms held. The structures, the band edges, any change in a larger supercell and any hydrogen-like estimate are taken from the first calculation, so those aren't checked. For a localised carrier only the closed shell at its structure was repeated, since its energy is taken from that.", "levels_above_valence_band": {"(+1/0)": {"VASP_eV": 4.92, "dft_eV": 4.94, "difference_as_percent_of_the_gap": 0.4}}, "formation_energy_from_the_elements_in_mid_gap": {"VASP_eV": -1.41, "dft_eV": -1.49, "difference_as_percent": -5.9}, "search_by_charge": {"+1": "It found no state more than 0.05 eV lower."}}}, "HSE06": {"method": {"name": "HSE06 supercell at one k-point, with the atoms relaxed from where r²SCAN left them after a search in PBEsol, and corrected for its size, with r²SCAN's changes of energy in a larger supercell of 190 atoms", "program": "Our DFT code, after the semilocal runs in VASP 6.6.1, with our own scripts for the search, the relaxations and the size correction", "known_error": "As it's run here, 19 levels of single donors were 0.10 eV from measured ones on average, or 32% of their mean depth. It gave no value for 1 more, which may be the harder ones. The tests of the method as it's run here weren't blind: the calculation, and our rules for which values count, were refined after results on those cases had been seen, though nothing was fitted to them. With an earlier build of VASP, no larger supercell and the atoms held, a blind test missed our pass mark on 20 donors, whose depths were 0.13 eV from measured ones on average (59% of the mean depth)."}, "values": {"host_band_gap_eV": 5.43, "stable_charges": [1, 0], "further_charges_may_be_stable": true, "transition_levels": [{"charges": "+1/0", "above_valence_band_eV": 5.2, "below_conduction_band_eV": 0.23}], "capture_of_a_carrier": {"charge_before": 0, "captures": "hole", "zero_phonon_line_eV": 5.2, "relaxation_energy_eV": 0.8, "mean_phonon_energy_meV": 92, "huang_rhys_factor": 8.8, "classical_barrier_to_nonradiative_capture_eV": 6.01, "emission_peak_if_radiative_eV": 4.39, "emission_width_at_300_K_eV": 0.66}}}, "DD-RSH-CAM": {"method": {"name": "DD-RSH-CAM supercell at one k-point, with the atoms relaxed from where r²SCAN left them after a search in PBEsol, and corrected for its size, with r²SCAN's changes of energy in a larger supercell of 190 atoms", "program": "Our DFT code, after the semilocal runs in VASP 6.6.1, with our own scripts for the search, the relaxations and the size correction", "known_error": "As it's run here, 20 levels of single donors were 0.15 eV from measured ones on average, or 50% of their mean depth, and mostly too deep. The tests of the method as it's run here weren't blind: the calculation, and our rules for which values count, were refined after results on those cases had been seen, though nothing was fitted to them. With an earlier build of VASP, no larger supercell and the atoms held, a blind test missed our pass mark on 17 donors, whose depths were 0.19 eV from measured ones on average (79% of the mean depth)."}, "values": {"host_band_gap_eV": 6.54, "stable_charges": [1, 0], "further_charges_may_be_stable": true, "transition_levels": [{"charges": "+1/0", "above_valence_band_eV": 5.94, "below_conduction_band_eV": 0.6}], "capture_of_a_carrier": {"charge_before": 0, "captures": "hole", "zero_phonon_line_eV": 5.94, "relaxation_energy_eV": 1.04, "mean_phonon_energy_meV": 95, "huang_rhys_factor": 11.0, "classical_barrier_to_nonradiative_capture_eV": 5.74, "emission_peak_if_radiative_eV": 4.89, "emission_width_at_300_K_eV": 0.76}}}}, "agreement": "The functionals r²SCAN, HSE06 and DD-RSH-CAM agree that this defect can turn positive (a donor level), and that it is stable at a charge of +1 and 0. A level counts here however deep it is, and needn't dope the crystal. Further charges may be stable in each. The one level that can be compared is (+1/0): r²SCAN, HSE06 and DD-RSH-CAM put it 90%, 96% and 91% of the way up their gaps, and differ by 6% of the gap. These results aren't independent: the hybrids start from r²SCAN's structures and spins, or from each other's, and try no other charge, and r²SCAN takes HSE06's band edges.", "formation_energy_from_the_elements_in_mid_gap": {"about": "The guest comes from its element at 0 K, and any atom that it replaces returns to its own, so no compound limits their chemical potentials. The Fermi level is in the middle of HSE06's gap, and each method has its own lowest charge there. The elements have r²SCAN's structures and magnetic orders in each method, but for weak moments and moves worth under 0.05 eV, and any change that r²SCAN found in a larger supercell is added in each. Unless it's noted otherwise, the r²SCAN and rev-vdW-DF2 values are VASP's, shifted by our DFT code's difference from it on single points in r²SCAN. The HSE06 value comes from the same code and supercells as its levels, with no dispersion forces. The rev-vdW-DF2 value comes from single points in VASP on r²SCAN's structures and spins, at each charge within 0.5 eV of the lowest in r²SCAN. HSE06's and rev-vdW-DF2's formation energies haven't been checked against measurements.", "r²SCAN": {"program": "VASP, shifted towards our DFT code", "charge": 1, "energy_eV": -1.49}, "HSE06": {"program": "our DFT code", "charge": 1, "energy_eV": -1.55, "by_charge_with_fermi_level_at_valence_band_top_eV": {"+1": -4.26, "0": 0.93}}, "rev-vdW-DF2": {"program": "VASP, shifted towards our DFT code", "charge": 1, "energy_eV": -1.29}, "agreement": {"on_the_sign": "they agree", "spread_eV": 0.26, "spread_as_percent_of_the_mean_size": 18}}, "explaining_quantities": {"about": "These are for the first supercell, and the charges that came out stable, except those whose energy is only an estimate. Each functional relaxes from the last one's structure, and stops once it's predicted to gain under 8 meV more (16 in r²SCAN, after its first step), so distances may be a few hundredths of an Å off its own minimum, or still the last one's. One k-point can split bonds that should be equal, by as much as 6% for a soft centre in a narrow gap, and so a splitting of that size doesn't show a real distortion. A guest's move off its site may be false too. Orbitals are Kohn–Sham ones at the supercell's one k-point, which misses the band edges, and count from that functional's own valence-band top with no correction for the cell's charge, so they aren't transition levels. The nearest atoms needn't all be bonded.", "host_band_edges_on_r²SCAN's_structure_with_the_mean_potentials_aligned": {"r²SCAN": {"valence_band_top_eV": 0.0, "conduction_band_bottom_eV": 4.33}, "HSE06": {"valence_band_top_eV": -0.72, "conduction_band_bottom_eV": 4.71}}, "host_static_permittivity_in_r²SCAN_principal_values": [34.2, 39.5, 39.5], "r²SCAN": {"moments_and_shares": "within VASP's atomic spheres", "nearest_atoms_of_the_replaced_atom_Å": {"Ta": [1.92, 2.06], "Li": [2.03, 2.27]}, "by_charge": {"+1": {"nearest_atoms_Å": {"Li": [2.07, 2.4], "Ta": [2.13, 2.22]}, "guest_off_its_site_Å": 0.08, "largest_move_of_a_host_atom_Å": 0.23, "the_cell's_moment_μB": 0, "highest_filled_orbital": {"eV": -0.04, "percent_on_the_guest": 0}, "lowest_empty_orbital": {"eV": 4.37, "percent_on_the_guest": 0}}, "0": {"nearest_atoms_Å": {"Li": [2.02, 2.4], "Ta": [2.14, 2.18]}, "guest_off_its_site_Å": 0.09, "largest_move_of_a_host_atom_Å": 0.18, "percent_of_the_trapped_carrier_on_the_guest": 1}}}, "HSE06": {"moments_and_shares": "Hirshfeld's and Voronoi's, in our DFT code", "nearest_atoms_of_the_replaced_atom_Å": {"Ta": [1.91, 2.06], "Li": [2.05, 2.28]}, "by_charge": {"+1": {"nearest_atoms_Å": {"Li": [2.08, 2.41], "Ta": [2.13, 2.21]}, "guest_off_its_site_Å": 0.08, "largest_move_of_a_host_atom_Å": 0.22, "the_cell's_moment_μB": 0, "highest_filled_orbital": {"eV": -0.05, "percent_on_the_guest": 0}, "lowest_empty_orbital": {"eV": 5.52, "percent_on_the_guest": 1}}, "0": {"nearest_atoms_Å": {"Li": [2.03, 2.41], "Ta": [2.14, 2.18]}, "guest_off_its_site_Å": 0.1, "largest_move_of_a_host_atom_Å": 0.19, "the_cell's_moment_μB": 1, "moment_on_the_guest_μB": 0.02, "highest_filled_orbital": {"eV": 4.7, "percent_on_the_guest": 3}, "lowest_empty_orbital": {"eV": 5.57, "percent_on_the_guest": 1}}}}, "DD-RSH-CAM": {"moments_and_shares": "Hirshfeld's and Voronoi's, in our DFT code", "nearest_atoms_of_the_replaced_atom_Å": {"Ta": [1.91, 2.06], "Li": [2.06, 2.28]}, "by_charge": {"+1": {"nearest_atoms_Å": {"Li": [2.1, 2.41], "Ta": [2.12, 2.2]}, "guest_off_its_site_Å": 0.07, "largest_move_of_a_host_atom_Å": 0.22, "the_cell's_moment_μB": 0, "highest_filled_orbital": {"eV": -0.05, "percent_on_the_guest": 0}, "lowest_empty_orbital": {"eV": 6.66, "percent_on_the_guest": 1}}, "0": {"nearest_atoms_Å": {"Li": [2.04, 2.42], "Ta": [2.13, 2.16]}, "guest_off_its_site_Å": 0.11, "largest_move_of_a_host_atom_Å": 0.17, "the_cell's_moment_μB": 1, "moment_on_the_guest_μB": 0.03, "highest_filled_orbital": {"eV": 4.83, "percent_on_the_guest": 4}, "lowest_empty_orbital": {"eV": 6.72, "percent_on_the_guest": 1}}}}}, "structure": {"host": {"relaxed_in": "r²SCAN", "relaxed_by": "our DFT code", "cell": {"a": 5.137, "c": 13.801}, "sites": [["Li", "6a", 0, 0, 0], ["Ta", "6a", 0, 0, 0.2171], ["O", "18b", 0.0471, 0.3436, 0.286]], "starting_structure": "a measured one from the Crystallography Open Database"}, "defect_in_r²SCAN": {"supercell_vectors_Å": [[5.137, -8.898, 0.0], [-5.137, -8.898, 0.0], [-5.137, -2.966, -9.201]], "the_16_nearest_atoms_from_the_guest_by_charge_Å": {"+1": [["Li", -1.94, -0.01, 0.71], ["Ta", 0.78, -1.66, -1.09], ["Ta", 0.75, 1.56, 1.4], ["Li", 0.72, 1.52, -1.71], ["O", -0.22, 2.71, 0.02], ["O", 2.23, 1.62, -0.01], ["O", -0.84, -1.32, -2.28], ["O", -0.92, 1.26, 2.29], ["O", 1.62, -0.21, -2.27], ["O", -0.3, -2.79, 0.0], ["O", 1.7, 0.16, 2.29], ["O", 2.33, -1.68, 0.02], ["O", -1.22, -1.43, 2.29], ["O", -1.21, 1.52, -2.29], ["O", -2.79, -1.69, 0.01], ["O", -2.87, 1.63, 0.0]], "0": [["Li", -1.9, -0.05, 0.67], ["Ta", 0.78, -1.66, -1.11], ["Ta", 0.77, 1.53, 1.35], ["Li", 0.74, 1.48, -1.74], ["O", -0.19, 2.67, -0.03], ["O", -0.89, 1.23, 2.27], ["O", 2.26, 1.58, -0.05], ["O", 1.72, 0.11, 2.23], ["O", -0.86, -1.35, -2.33], ["O", 1.65, -0.23, -2.3], ["O", -0.28, -2.85, -0.04], ["O", -1.19, -1.47, 2.25], ["O", 2.43, -1.75, -0.01], ["O", -1.18, 1.48, -2.34], ["O", -2.76, -1.72, -0.03], ["O", -2.85, 1.58, -0.03]]}}}, "notes": {"on all the methods": ["Charges from +1 to −1 were calculated, in a supercell of 80 atoms whose images lie 10.3 Å apart. There, at one mean-value k-point, away from Γ, VASP relaxed 26 defect structures with PBEsol, and then, with r²SCAN, the best at each charge that the defect held. A relaxation stops, often at its first step in the second functional, once it is predicted to gain under 4 meV more in the first or 8 meV in the second (16 after its first step), and that gain is counted. One that runs out of steps may have up to 50 meV left. The size correction (after Kumagai and Oba) uses a static permittivity of 34 to 39 by axis. Of the structures in PBEsol, 12 began from random distortions, at a charge of +1. Where PBEsol left other forms near the best there, the lowest few were relaxed in r²SCAN too. That stage found no clearly lower state that is counted.", "At a charge of −1 the extra electrons spread widely from each of the search's usual starting structures that settled in PBEsol, whose conduction band lies too low. So four distorted starting structures were relaxed again at a k-point where that band lies 0.28 eV higher. None gave a settled structure with those electrons localised in the gap. A DX centre isn't ruled out.", "Only the nearest neighbours are listed, so longer bonds may be left out.", "Every value leaves out spin–orbit coupling, which in r²SCAN narrows the host's gap by 0.12 eV (3%).", "The host was relaxed with its symmetry kept. On a coarser k-mesh that both codes took, VASP's gap with the supercell's PAW files differs from our DFT code's in HSE06 by −0.098 eV (−1.8%), and in DD-RSH-CAM by −0.198 eV (−3.0%). The conduction-band bottom is set by our DFT code's gap, so depths below it from VASP's cells would change by as much against VASP's own.", "DD-RSH-CAM's share of exact exchange comes from the electronic permittivity in r²SCAN, and wasn't made self-consistent. Fitted to the screening in the random-phase approximation on r²SCAN's bands, its inverse range is 1.42 Å⁻¹.", "The search can still miss a lower structure. In 91 settled defects of a random sample, twelve further random starting structures at each charge that they held lowered the least energy at some Fermi level by over 0.1 eV in 11, in r²SCAN's first supercell. The median of those falls was 0.4 eV (17% of the gap), and the largest 1.9 eV. Counting unstable charges too, 27 of 424 states fell by over 0.1 eV. This record's values include no such further random structures.", "To scale any error here, 0.1 eV is 1.8% of this crystal's gap in HSE06. The tests and other runs of ours that the methods' notes cite mostly used earlier builds of the programs."], "on r²SCAN": ["Aligned by the mean electrostatic potential, HSE06's valence-band top lies 0.72 eV below r²SCAN's, and its conduction-band bottom 0.38 eV above r²SCAN's, whose gap is 4.33 eV with the supercell's settings. Unless it is said below, a deep level stays put while those edges move, so its depth changes by that edge's shift.", "With r²SCAN, VASP also relaxed the states that are stable or nearly so in a larger supercell, of 190 atoms whose images lie 13.7 Å apart, and corrected them likewise. That changed their energies by −0.02 eV at +1 and −0.07 eV at 0 with the electron trapped. The results include those changes, while the structures and the relaxation that follows a capture are the first cell's. Any other charge takes the change of the nearest one that was repeated without a trapped carrier. Counting from the valence-band top, the first cell alone gave (+1/0) at 4.97 eV.", "At the level (+1/0) the electron is localised on a single Ta (one with 1 F and 5 O neighbours). Its energy is taken from the orbital that it fills, in the distorted cell with that orbital empty, since r²SCAN would spread it out, and moves with the conduction-band bottom from r²SCAN to HSE06. It isn't known whether the defect can turn negative, since no starting structure put a second electron into the first one's distortion.", "At a charge of +1, it has 2 Li at 2.07 to 2.40 Å and 2 Ta at 2.13 to 2.22 Å, where O had 2 Ta at 1.91 to 2.07 Å and 2 Li at 2.04 to 2.28 Å. At a charge of 0 the defect has the localised electron. 60% of its orbital is on one Ta, with 17% in all on two more Ta nearby. The first Ta's 5 bonds to O, of 1.89 to 2.04 Å, lengthen by between 0.01 and 0.08 Å, and its bond to F, of 2.13 Å, hardly changes.", "At a charge of 0 the defect can capture a hole from the valence-band top, which frees 4.92 eV. The atoms then move, by 1.5 amu^½ Å in mass-weighted distance, and give 0.77 eV to phonons, so the emission peaks at 4.15 eV. Of that relaxation, 0.37 eV is the correction for the cell's size, mostly for the ions' polarisation beyond it. The motion and its forces are only those within the cell. By the forces that set off that motion, the phonons' mean energy is 90 meV, and so the Huang–Rhys factor is 8.5. That makes the band 0.62 eV wide at half its height in the cold, and 0.64 eV at 300 K. The two states' parabolas cross 5.6 eV up, which is the classical barrier to capture without light. Any error in HSE06's gap passes into these energies. Stiff modes rule the phonons' mean energy, so the Huang–Rhys factor is a lower bound. The hole is taken from its band's edge, though by this method it first traps itself in this crystal, by 0.79 eV, which would lower the zero-phonon line by as much. In our tests of an earlier version of this method in GaN, emission peaks were 0.15 to 0.9 eV too low, or 4 to 26% of its gap.", "F₂ and O₂ are taken as no richer than at 1000 K and 1 bar, and all else is at 0 K. With the Fermi level less than 3.82 eV above the valence-band top its energy is below zero, so it would form until it had pushed the Fermi level back.", "In such a compound of Ta, HSE06's gap may be too wide as well as too narrow, and the levels' depths err with it. The edges' error also passes into the formation energies of charged states, and of those with a shallow or localised carrier.", "The chemical potentials rest on energies at 0 K in r²SCAN, by our DFT code, of the elements, the host and any competing phases, each relaxed within its symmetry and searched for lower magnetic states in small cells. Those phases were picked from lists of known and predicted crystals by earlier calculations and learned potentials' estimates, so one may have been missed. Unmeasured cells that seem to be only the host with a little of the guest weren't counted.", "The potentials depend on a compound of which our lists have no measured structure. If it isn't really so stable, the defect would usually cost less."], "on HSE06": ["Our DFT code then relaxed the perfect cell and two of the defect's structures in HSE06, on the same lattice. The perfect cell's atoms moved by up to 0.02 Å, which gained 0.08 eV, and the defect's structures were given the same moves beforehand. The valence-band top and the gap of 5.43 eV are HSE06's by our DFT code for the crystal's own cell, whose atoms were relaxed likewise, but on a k-mesh and with its symmetry kept. That narrowed the gap by 0.01 eV.", "At each structure's end our DFT code searched for a lower electronic state, with the net spin free. The atoms were held in that search, so it can miss a state that is lower only once they have moved. For the states that count it found none more than 0.03 eV lower.", "With r²SCAN, VASP also relaxed the states that are stable or nearly so in a larger supercell, of 190 atoms whose images lie 13.7 Å apart, and corrected them likewise. That changed their energies by −0.02 eV at +1 and −0.07 eV at 0. HSE06 wasn't run in that cell, and its energies at those charges are given the same changes. Any other charge takes the change of the nearest one that was repeated without a trapped carrier. Where its own electron is spread and not trapped, that state takes the change of the one without it.", "As the Fermi level rises through the gap, the defect's charge goes from +1 to 0. (+1/0) lies 5.20 eV above the valence-band top and 0.23 eV below the conduction-band bottom. No negative state was found to be stable in the gap (but no starting structure put a second electron into the first one's distortion).", "Counting from the valence-band top, the study from r²SCAN's energies, in HSE06's gap of 5.44 eV on r²SCAN's structure, has (+1/0) at 4.92 eV. That study's energy at a charge of 0 isn't plain r²SCAN's, whose self-interaction tends to spread a carrier. The trapped electron's energy is taken from its orbital, as calculated in the same structure without that carrier.", "At a charge of +1, it has 2 Li at 2.08 to 2.41 Å and 2 Ta at 2.13 to 2.21 Å, where O had 2 Ta at 1.90 to 2.07 Å and 2 Li at 2.05 to 2.28 Å. At a charge of 0, with one unpaired electron and 56% of the atoms' spin on one Ta, it has 2 Li at 2.03 to 2.41 Å and 2 Ta at 2.14 to 2.18 Å, where O had 2 Ta at 1.90 to 2.07 Å and 2 Li at 2.05 to 2.28 Å.", "The defect's own relaxation in HSE06 gained 0.01 eV at +1 and 0.01 eV at 0. With self-interaction taken out, the study in r²SCAN traps an electron 0.52 eV from the conduction-band bottom, at a charge of 0. Methods can differ by half an eV or more on such a carrier, even on one structure.", "At a charge of 0 the defect can capture a hole from the valence-band top, which frees 5.20 eV. The atoms then move, by 1.5 amu^½ Å in mass-weighted distance, and give 0.80 eV to phonons, so the emission peaks at 4.39 eV. Of that relaxation, 0.35 eV is the correction for the cell's size, mostly for the ions' polarisation beyond it. The motion and its forces are only those within the cell. By the forces that set off that motion, the phonons' mean energy is 92 meV, and so the Huang–Rhys factor is 8.8. That makes the band 0.64 eV wide at half its height in the cold, and 0.66 eV at 300 K. The two states' parabolas cross 6.0 eV up, which is the classical barrier to capture without light. Any error in HSE06's gap passes into these energies. Stiff modes rule the phonons' mean energy, so the Huang–Rhys factor is a lower bound. This hybrid's light, as it's calculated here, wasn't checked against measurement.", "In such a compound of Ta, HSE06's gap may be too wide as well as too narrow, and the levels' depths err with it."], "on DD-RSH-CAM": ["Our DFT code then relaxed the perfect cell and two of the defect's structures in DD-RSH-CAM, on the same lattice. The perfect cell's atoms moved by up to 0.04 Å, which gained 0.30 eV, and the defect's structures were given the same moves beforehand. The valence-band top and the gap of 6.54 eV are DD-RSH-CAM's by our DFT code for the crystal's own cell, whose atoms were relaxed likewise, but on a k-mesh and with its symmetry kept. That narrowed the gap by 0.01 eV. DD-RSH-CAM's share of exact exchange falls from 100% at short range to 22% at long range, which is the inverse of the crystal's electronic permittivity, and is half way between at 0.3 Å. Where a band edge is made of d levels whose shell isn't full, DD-RSH-CAM's gap can be far too wide: by 1 to 3 eV in the monoxides from MnO to NiO (Liu et al., 2020, J. Phys.: Condens. Matter 32, 015502). In our tests it is 0.7 eV too wide in TiO₂, whose shell is empty, and in LiCoO₂, whose cobalt has no moment, it is 6.5 eV where HSE06 gives 4.2.", "At each structure's end our DFT code searched for a lower electronic state, with the net spin free. The atoms were held in that search, so it can miss a state that is lower only once they have moved. For the states that count it found none more than 0.03 eV lower.", "With r²SCAN, VASP also relaxed the states that are stable or nearly so in a larger supercell, of 190 atoms whose images lie 13.7 Å apart, and corrected them likewise. That changed their energies by −0.02 eV at +1 and −0.07 eV at 0. DD-RSH-CAM wasn't run in that cell, and its energies at those charges are given the same changes. Any other charge takes the change of the nearest one that was repeated without a trapped carrier. Where its own electron is spread and not trapped, that state takes the change of the one without it.", "As the Fermi level rises through the gap, the defect's charge goes from +1 to 0. (+1/0) lies 5.94 eV above the valence-band top and 0.60 eV below the conduction-band bottom. No negative state was found to be stable in the gap (but no starting structure put a second electron into the first one's distortion).", "Counting from the valence-band top, the study from r²SCAN's energies, in HSE06's gap of 5.4 eV, has (+1/0) at 4.92 eV. That puts (+1/0) 0.52 eV below HSE06's conduction-band bottom. That study's energy at a charge of 0 isn't plain r²SCAN's, whose self-interaction tends to spread a carrier. The trapped electron's energy is taken from its orbital, as calculated in the same structure without that carrier.", "At a charge of +1, it has 2 Li at 2.10 to 2.41 Å and 2 Ta at 2.12 to 2.20 Å, where O had 2 Ta at 1.90 to 2.06 Å and 2 Li at 2.06 to 2.29 Å. At a charge of 0, with one unpaired electron and 65% of the atoms' spin on one Ta, it has 2 Li at 2.04 to 2.42 Å and 2 Ta at 2.14 Å, where O had 2 Ta at 1.90 to 2.06 Å and 2 Li at 2.06 to 2.29 Å.", "The defect's own relaxation in DD-RSH-CAM gained 0.02 eV at +1 and 0.03 eV at 0. With self-interaction taken out, the study in r²SCAN traps an electron 0.52 eV from the conduction-band bottom, at a charge of 0. Methods can differ by half an eV or more on such a carrier, even on one structure.", "At a charge of 0 the defect can capture a hole from the valence-band top, which frees 5.94 eV. The atoms then move, by 1.7 amu^½ Å in mass-weighted distance, and give 1.04 eV to phonons, so the emission peaks at 4.89 eV. Of that relaxation, 0.38 eV is the correction for the cell's size, mostly for the ions' polarisation beyond it. The motion and its forces are only those within the cell. By the forces that set off that motion, the phonons' mean energy is 95 meV, and so the Huang–Rhys factor is 11. That makes the band 0.74 eV wide at half its height in the cold, and 0.76 eV at 300 K. The two states' parabolas cross 5.7 eV up, which is the classical barrier to capture without light. Any error in DD-RSH-CAM's gap passes into these energies. Stiff modes rule the phonons' mean energy, so the Huang–Rhys factor is a lower bound. This hybrid's light, as it's calculated here, wasn't checked against measurement."]}, "run_times": ["HSE06 single point, with a search for lower states, in our DFT code, 2 runs (80 atoms): 443 to 491 s each on 8 vCPUs (AMD EPYC, Intel Xeon).", "HSE06 relaxation, with a search for lower states, in our DFT code, 3 runs (80 atoms): 525 to 1,465 s each on 8 vCPUs (AMD EPYC, Intel Xeon).", "HSE06 band edges of the host in our DFT code (10 atoms): 16 s on 16 vCPUs (AMD EPYC).", "HSE06 relaxation of the host's own cell in our DFT code (10 atoms): 72 s on 8 vCPUs (Intel Xeon).", "HSE06 band edges of the host in our DFT code (10 atoms): 183 s on 8 vCPUs (Intel Xeon).", "DD-RSH-CAM single point, with a search for lower states, in our DFT code, 2 runs (80 atoms): 239 to 1,283 s each on 8 vCPUs (AMD EPYC, Intel Xeon).", "DD-RSH-CAM relaxation, with a search for lower states, in our DFT code, 3 runs (80 atoms): 509 to 3,635 s each on 8 vCPUs (AMD EPYC, Intel Xeon).", "DD-RSH-CAM band edges of the host in our DFT code (10 atoms): 32 s on 16 vCPUs (AMD EPYC).", "DD-RSH-CAM relaxation of the host's own cell in our DFT code (10 atoms): 115 s on 8 vCPUs (AMD EPYC).", "DD-RSH-CAM band edges of the host in our DFT code (10 atoms): 120 s on 8 vCPUs (AMD EPYC).", "HSE06 single point of a reference in our DFT code, 2 runs (2 atoms): 5 to 10 s each on 8 vCPUs (AMD EPYC).", "r²SCAN single point, with a search for lower states, in our DFT code, 3 runs (80 atoms): 55 to 86 s each on 8 vCPUs (AMD EPYC, Intel Xeon).", "r²SCAN single point of a reference in our DFT code, 2 runs (2 atoms): 5 to 12 s each on 8 vCPUs (AMD EPYC)."]}